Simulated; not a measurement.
{"formula": "CaMgAu", "space_group": "P-62m", "property": "electric field gradients and quadrupole couplings", "method": {"name": "r²SCAN", "program": "dft", "known_error": "In our tests on 74 crystals, 83 quadrupole couplings of various elements lay typically 10% from the measured ones, and within 25% four times in five, though small ones can be far off."}, "notes": ["Spin–orbit coupling is left out, which can move the gradients at and beside Au. In our tests it moved some heavy elements' by next to nothing, and Bi's in Bi₂Se₃ by over half."], "caution": "Some of these results are doubtful; see the notes after them.", "structure": {"cell": {"a": 7.538, "c": 4.304}, "sites": [["Ca", "3f", 0.4103, 0, 0], ["Mg", "3g", 0.7553, 0, 0.5], ["Au", "1a", 0, 0, 0], ["Au", "2d", "1/3", "2/3", 0.5]], "relaxed_in": "r²SCAN", "starting_structure": "a calculated one from the Alexandria database"}, "values": {"sites": null}, "ground_state": {"method": "r²SCAN", "program": "dft", "energy_above_hull_meV_per_atom": 11, "magnetic_order": "none"}, "notes_on_the_results": {"notes": ["The gradients are for atoms at rest. Vzz is the tensor's principal value of largest size, in 10²¹ V/m², and η its asymmetry. C_Q is the size of eQVzz/h, for ¹⁹⁷Au, which has spin 3/2 and Q = +547 mb (Stone, IAEA, INDC(NDS)-0833, 2021). A site's number counts its element's sites in the structure's order. None is given as a value, since a gradient at Au didn't settle.", "The gradient at Au1 didn't settle, since its Vzz of about −3.66 changes by 1.47 on a coarser mesh of k-points.", "At Au2, Vzz = +15.7 along c and η = 0, so ¹⁹⁷Au has C_Q = 208 MHz and its NQR line at 104 MHz.", "By Löwdin's projections, Au2's d orbitals hold 9.74 electrons, and dxy + dx²−y² − (dxz + dyz)/2 − dz² is +0.01, with z along the axis of Vzz. These counts move charge from anions to cations, so they compare only between sites with like neighbours, and to about 0.03 electron. A positive imbalance makes Vzz more positive, but uneven p orbitals, which aren't counted, often outweigh it.", "Vzz at other sites: Ca −0.68, Mg +0.66 (with η = 0.88, so of unsure sign).", "At another element's site that isn't called unsure, a coarser mesh of k-points may change the gradient by up to a quarter, or by 0.04 × 10²¹ V/m² where it is small.", "The remaining notes are on the crystal's structure and ground state.", "The crystal lies 11 meV per atom above another structure of this formula, one from OQMD in space group Pnma."]}, "run_times": {"this_property": ["r²SCAN single point with electric field gradients (9 atoms, 2,299 k-points, 800 eV cutoff): 42 s on 16 vCPUs (AMD EPYC).", "r²SCAN single point with electric field gradients (9 atoms, 1,215 k-points, 800 eV cutoff): 82 s on 4 vCPUs (AMD EPYC).", "r²SCAN single point (9 atoms, 588 k-points): 28 s on 4 vCPUs (AMD EPYC).", "Together these used 19 vCPU-minutes."]}}